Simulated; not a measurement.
{"molecule": "Hf(NH2)3(NMe2)", "what": "The cross section and rate for the ionisation of triamido(dimethylamido)hafnium by electrons, with its polarisability, in the gas", "formula": "C2H12HfN4", "ligands": {"NH2": "amido", "NMe2": "dimethylamido"}, "about": "Each species is calculated as one molecule in vacuum, in its lowest form found. Molecules are chosen to fill series, and some have never been made.", "series": ["The ions of M(NH2)3(NMe2), in the gas", "The ions of Hf(NMe2)X3, in the gas", "The ions of Hf(NH2)3X, in the gas", "The ions of Hf(NH2)ₙ(NMe2), in the gas", "The ions of Hf(NH2)₄₋ₙ(NMe2)ₙ, in the gas"], "method": {"structure": "The lowest form found of the neutral, a singlet, from starts that the learned potential OrbMol-v2 proposed. It was relaxed in ωB97X-D3(BJ), in PySCF.", "cross_section": "The binary-encounter-Bethe (BEB) model of Kim and Rudd (Phys. Rev. A 50, 3954), a formula with no fitted constant, on the binding and kinetic energies of Hartree–Fock orbitals from PySCF 2.15.1. Those are in def2-TZVP. The level with the largest share (99%) of the orbital that ωB97X-D3(BJ)'s ion lacks is moved to ωB97M-V's vertical ionisation energy, as is any that lies above that, and the others keep Hartree–Fock's energies, which are often too deep. The rates depend strongly on those levels, so they're rougher than the peak. It's the total over all the ions that a collision gives, but leaves out excitation followed by autoionisation. Orbitals of like energies are listed together. Atoms beyond Ne have that basis uncontracted, and SBKJC core potentials, after Huo and Kim (Chem. Phys. Lett. 319, 576). Ionisation from those cores is left out.", "on_G₀W₀'s_levels": "The same sum, on ωB97X-D3(BJ)'s orbitals in that basis, with their binding energies from PySCF's G₀W₀ (density-fitted, by analytic continuation), and with no level moved. Each estimates a band of the photoelectron spectrum, without spin–orbit coupling, though beyond about 20 eV a real band often breaks up into satellites. Levels that DFT puts deeper than 40 eV only keep DFT's energies, and are marked so. A level's make-up is Löwdin's, in the free atoms' orbitals.", "dipole_and_polarisability": "ωB97M-V without its VV10 term, in PySCF, with all electrons in x2c-TZVPPall and diffuse functions. The polarisability is the electronic part alone, from the dipole in small static fields."}, "checks_against_measurements": ["On 1 measured peak cross section of a transition metal's compound, BEB on Hartree–Fock's levels is off by 0.30 Å² (2.0%), but that is too few to judge. BEB on G₀W₀'s levels is off by 9.7%.", "The rates, and the cross sections away from the peak, aren't checked.", "On 23 measured first photoelectron bands of transition metals' compounds (mostly closed shells), G₀W₀ is off by a mean of 0.25 eV (2.6%) and at most 0.7 eV, which passes the limit of 5% that was set beforehand. Their deeper levels aren't checked.", "On 16 measured polarisabilities (of hydrides, halides, three metallocenes and OsO4), ωB97M-V is off by a mean of 0.31 Å³ (3.6%), which passes the limit of 6% that was set beforehand, as do its trends. It had no case like this one, so this counts as unchecked."], "vertical_ionisation_energy_eV": {"ωB97M-V": 8.01, "PBE0-D3(BJ)": 7.79, "r²SCAN-D4": 7.58, "B2GP-PLYP-D3(BJ)": 8.03, "CCSD(T)": 8.13}, "Hartree–Fock_orbitals_[binding_eV,kinetic_eV,electrons]": [[9.2, 39.5, 2, "moved to the ionisation energy"], [10.1, 38.6, 4], [10.7, 36.6, 2], [12.3, 41.3, 2], [13.8, 36.1, 2], [13.8, 42.0, 4], [14.4, 39.1, 2], [14.5, 27.3, 2], [16.1, 33.8, 2], [16.5, 29.3, 2], [16.8, 33.2, 6], [16.9, 29.3, 2], [22.2, 39.7, 2], [25.7, 36.7, 2], [29.2, 50.0, 6], [31.7, 47.0, 2], [44.1, 42.9, 6], [80.6, 33.1, 2], [306.0, 436.0, 4], [422.0, 601.9, 8]], "BEB_cross_section_Å²": {"10 eV": 0.396, "12 eV": 1.35, "15 eV": 3.23, "20 eV": 7.41, "30 eV": 13.5, "50 eV": 18.6, "70 eV": 19.9, "100 eV": 19.5, "200 eV": 15.6, "500 eV": 9.26, "1000 eV": 5.63}, "its_peak": {"eV": 76, "Å²": 19.9}, "BEB_rate_coefficient_for_Maxwellian_electrons_m³_per_s": {"kT = 2 eV": {"value": 7.2e-16, "with_the_methods'_highest_and_lowest_ionisation_energies": [6.9e-16, 8.5e-16]}, "kT = 3 eV": {"value": 4.8e-15, "with_the_methods'_highest_and_lowest_ionisation_energies": [4.7e-15, 5.4e-15]}, "kT = 5 eV": {"value": 2.8e-14, "with_the_methods'_highest_and_lowest_ionisation_energies": [2.8e-14, 3e-14]}, "kT = 10 eV": {"value": 1.4e-13, "with_the_methods'_highest_and_lowest_ionisation_energies": [1.4e-13, 1.4e-13]}}, "on_G₀W₀'s_levels": {"G₀W₀_levels_[binding_eV,kinetic_eV,electrons,make-up]": [[8.3, 40.5, 2, "70% N 2p"], [9.1, 39.6, 4, "91% N 2p"], [9.6, 37.3, 2, "82% N 2p"], [11.1, 42.8, 2, "46% N 2p"], [12.3, 44.5, 4, "70% N 2p"], [12.9, 34.2, 2, "50% C 2p, 32% H 1s"], [13.0, 39.4, 2, "68% N 2p"], [13.7, 27.9, 2, "59% C 2p, 38% H 1s"], [14.9, 35.0, 2, "47% C 2p, 29% N 2p"], [15.3, 29.8, 2, "36% C 2p, 32% N 2p"], [15.6, 33.8, 6, "56% N 2p, 30% H 1s"], [15.7, 29.6, 2, "39% C 2p, 28% N 2p"], [19.7, 40.8, 2, "32% H 1s, 23% C 2p"], [22.7, 37.9, 2, "47% C 2s, 31% H 1s"], [25.2, 50.7, 6, "61% N 2s, 30% H 1s"], [26.9, 47.6, 2, "41% N 2s, 27% C 2s"], [39.5, 42.9, 6, "96% Hf 5p"], [72.1, 33.6, 2, "96% Hf 5s", "DFT's"], [280.0, 435.5, 4, "99% C 1s", "DFT's"], [390.8, 601.4, 8, "100% N 1s", "DFT's"]], "BEB_cross_section_Å²": {"10 eV": 0.628, "12 eV": 1.92, "15 eV": 4.48, "20 eV": 9.48, "30 eV": 16.2, "50 eV": 21.7, "70 eV": 22.8, "100 eV": 22.1, "200 eV": 17.6, "500 eV": 10.3, "1000 eV": 6.24}, "its_peak": {"eV": 73, "Å²": 22.8}, "BEB_rate_coefficient_for_Maxwellian_electrons_m³_per_s": {"kT = 2 eV": 9.8e-16, "kT = 3 eV": 6.5e-15, "kT = 5 eV": 3.6e-14, "kT = 10 eV": 1.7e-13}, "agreement": "Its first level, at 8.26 eV, is 3% above ωB97M-V's vertical ionisation energy. Its peak is 15% above that on Hartree–Fock's levels, and its rate at kT = 3 eV is 34% above theirs."}, "in_ωB97M-V": {"dipole_moment_D": 0.3, "mean_polarisability_Å³": 15.8}, "atoms_in_ωB97X-D3(BJ)_Å": "Hf 0.000 0.000 0.000; N -0.038 -1.218 1.651; H 0.170 -0.942 2.601; H -0.191 -2.218 1.632; N 0.985 -0.974 -1.525; H 0.736 -0.992 -2.505; H 1.815 -1.539 -1.401; N 0.923 1.764 0.523; H 1.912 1.968 0.472; H 0.436 2.614 0.776; C -1.877 1.262 -1.812; N -1.886 0.470 -0.595; C -3.214 0.179 -0.104; H -2.365 2.247 -1.675; H -2.382 0.747 -2.653; H -0.837 1.467 -2.136; H -3.154 -0.422 0.815; H -3.811 -0.389 -0.845; H -3.777 1.105 0.130", "run_times": ["ωB97X-D3(BJ) relaxations of a neutral species, with its vibrations, and its single points in four functionals and with spin–orbit coupling, and its ions at that structure, its Hartree–Fock orbitals and its dipole in small fields, in PySCF (19 atoms): 993 s on 8 vCPUs (AMD EPYC).", "ωB97X-D3(BJ) single points of a neutral and its cation, with the neutral's Hartree–Fock orbitals and G0W0 levels, in PySCF (19 atoms): 203 s on 8 vCPUs (AMD EPYC)."]}